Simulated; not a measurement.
{"formula": "NH4CuPO4·H2O", "space_group": "Pmn2_1", "property": "orbital make-up of the electronic states", "method": {"name": "r²SCAN+U+rVV10 (U = 3 eV on Cu), with Löwdin's projections of the states", "program": "our DFT code", "known_error": "In our tests on eleven compounds of Cr to Ni, VASP's U, which acts on other orbitals than our DFT code's, gave the d states 1 to 9 points more of the valence edge, in one made the lowest empty state another band's, and moved the d states' centre up by up to 0.4 eV and the anion's p down by up to 0.6 in the five where those were compared, while another choice of orbitals often changes a share by 10 to 60% of itself."}, "notes": ["Our DFT code projects the states on free atoms' orbitals, made orthogonal by Löwdin's method, and our own script averages over energy, so counts and shares are approximate.", "A shell's centre is the mean energy of the middle 80% of its filled states, over all its element's atoms, and its marks are the means around their 10% and 90% points. Its count includes its share of the bonds, so a formally empty shell has one too.", "What a shell has below the lowest energy that is counted, as in the 2s bands of N, O and F, is left out, so its count can be short.", "Energies are from the valence-band top, and states are counted down to −12 eV. A shell may have gaps between its marks, so its centre is a mean and needn't be a level. Weight in a distant band can pull a mark far out, and the centre too.", "The U lowers the filled states of the shell that it acts on and raises the empty ones, so these figures depend on its size.", "The shares of the highest filled and the lowest empty state are means over any states that are degenerate with them. Those within 0.3 eV can differ, since a flatter band nearby can outweigh that state.", "The rest of the states lies in shells that aren't named, such as most elements' outer s, or in no orbital, as between the atoms. Most metals' empty p shells aren't projected on, so their neighbours' counts and shares take in part of that weight.", "The remaining notes are on the crystal's structure and ground state.", "A real form can lie above another if it is made at high pressure or temperature. DFT can also misrank two forms, as r²SCAN puts rutile above anatase, and hcp Co above bcc.", "In our tests on ten oxides and oxychlorides of divalent Cu, the gap in r²SCAN with a U missed measured ones by 0.4 eV on average, and was from 1.0 too narrow to 0.4 too wide.", "r²SCAN+U+rVV10 can choose the wrong magnetic order, or give one to a crystal that really has none."], "caution": "The crystal's structure or ground state is in some doubt; see the notes after the results.", "values": {"filled_shells": {"N 2p": {"electrons_per_atom": 4.2, "centre_eV": -8.01, "lower_mark_eV": -8.7, "upper_mark_eV": -5.1}, "H 1s": {"electrons_per_atom": 0.4, "centre_eV": -8.29, "lower_mark_eV": -9.0, "upper_mark_eV": -6.7}, "Cu 3d": {"electrons_per_atom": 9.2, "centre_eV": -3.93, "lower_mark_eV": -6.2, "upper_mark_eV": -1.8}, "P 3p": {"electrons_per_atom": 1.1, "centre_eV": -5.69, "lower_mark_eV": -7.4, "upper_mark_eV": -3.1}, "O 2p": {"electrons_per_atom": 5.1, "centre_eV": -3.93, "lower_mark_eV": -7.9, "upper_mark_eV": -1.3}}, "shares_within_0.3_eV_of_the_valence_band_top_percent": {"O 2p": 65, "Cu 3d": 33, "the rest": 2}, "shares_within_0.3_eV_of_the_conduction_band_bottom_percent": {"Cu 3d": 74, "O 2p": 20, "P 3p": 1, "the rest": 5}, "shares_of_the_highest_filled_state_percent": {"O 2p": 64, "Cu 3d": 34, "the rest": 1}, "shares_of_the_lowest_empty_state_percent": {"Cu 3d": 76, "O 2p": 16, "P 3p": 1, "the rest": 6}, "other_spins_edge_below_the_valence_band_top_eV": 0.41, "other_spins_edge_above_the_conduction_band_bottom_eV": 2.65, "top_and_bottom_have_opposite_spins": false}, "structure": {"cell": {"a": 5.685, "b": 8.668, "c": 4.694}, "sites": [["N", "2a", 0, 0.033, 0], ["H", "2a", 0, 0.9646, 0.1843], ["H", "2a", 0, 0.9636, 0.8182], ["H", "4b", 0.1372, 0.3242, 0.4753], ["H", "4b", 0.1487, 0.1002, 0.9981], ["Cu", "2a", 0, 0.4742, 0.9054], ["P", "2a", 0, 0.6932, 0.4606], ["O", "2a", 0, 0.311, 0.6], ["O", "2a", 0, 0.656, 0.1412], ["O", "2a", 0, 0.8699, 0.4938], ["O", "4b", 0.2192, 0.6242, 0.6108]], "relaxed_in": "r²SCAN+U+rVV10 (U = 3 eV on Cu)", "starting_structure": "a measured one from the Crystallography Open Database"}, "ground_state": {"method": "r²SCAN+U+rVV10", "program": "our DFT code", "energy_above_hull_meV_per_atom": 16, "magnetic_order": "ferromagnetic", "kind_of_order_is_decided_in_this_method": false}, "notes_on_the_results": {"notes": ["The remaining notes are on the crystal's structure and ground state.", "The crystal lies 16 meV per atom above another structure of this formula, one from the Materials Project in space group P2_1/c.", "The lowest calculated mixture of competing phases rests on the fitted energy of Cu, with which that metal's compounds are usually off by 0.1 eV for each of its atoms, and seldom by over 0.3. Alloys and other metal-rich compounds of Cu are left out in r²SCAN+U+rVV10, and one of them might lower the mixture.", "The magnetic order is undecided, since the lowest states are too close to rank with confidence.", "The electrons with a U may settle in several states, and this is the lowest that a search found in this cell."]}, "run_times": {"this_property": ["Our DFT code, r²SCAN+U+rVV10 single point with density of states (28 atoms, 90 k-points, 840-point k-mesh for the density of states, spin-polarised): 1.9 min on 16 vCPUs (AMD EPYC)."]}}